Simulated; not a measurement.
{"formula": "Hf4SbAsP2", "space_group": "P-6m2", "property": "optical response and colour of a metal", "method": {"name": "r²SCAN", "program": "dft", "known_error": "In our tests on 21 metals, its reflectance near 633 nm missed the measured one by 4 percentage points in the median, but by 19 to 28 in copper, TiN and AuAl₂, and in an earlier test by 38 in VN."}, "notes": ["The spectrum is that of independent particles, without local fields or spin–orbit coupling. The free electrons' damping isn't calculated, but taken as 0.1 eV. The transitions between bands are smeared by 0.1 eV, and their lifetimes, which would smooth peaks and dips, are left out.", "A reflectance is a flat surface's at normal incidence, and the colour is that of its mirror reflection in daylight. They and ε are means over polarisations. The film is free-standing and has that mean ε, and the sunlight is AM1.5G. The sphere is far smaller than the wavelength, and a value for a range is a mean over photon energy.", "The lowest plasmon is taken as the first energy at which ε₁ rises through zero with an ε₂ under 2, or under 5 if that zero is sharp. The strongest peak of energy loss can lie far higher. Over 8 eV ε₁ often grazes zero, so the plasmon can be many eV wide, and another zero could have counted. Its energy hasn't been tested against measurement."], "structure": {"cell": {"a": 3.755, "c": 12.841}, "sites": [["Hf", "2g", 0, 0, 0.3661], ["Hf", "2h", "1/3", "2/3", 0.1521], ["Sb", "1a", 0, 0, 0], ["As", "1d", "1/3", "2/3", 0.5], ["P", "2i", "2/3", "1/3", 0.2581]], "relaxed_in": "r²SCAN", "starting_structure": "a calculated one from the Open Quantum Materials Database"}, "values": {"unscreened_plasma_energy_of_free_electrons_eV": 2.6, "least_unscreened_plasma_energy_over_polarisations_eV": 1.89, "polarisation_of_plasmon_and_onset": "across c", "lowest_plasmon_eV": 19.36, "interband_onset_eV": null, "reflectance_percent": {"450 nm": 46, "550 nm": 44, "633 nm": 47, "650 nm": 49}, "permittivity_at_633_nm": {"ε1": 3.3, "ε2": 15}, "interband_ε2": {"0.5 eV": 58, "0.75 eV": 43, "1 eV": 35, "1.25 eV": 30, "1.5 eV": 24, "2 eV": 15, "3 eV": 13, "5 eV": 9.4}, "colour_CIELAB": {"L*": 72, "a*": 3, "b*": -1, "C*": 3}, "sunlight_absorbed_by_an_opaque_piece_percent": 47, "daylight_through_a_10_nm_film_percent": 29, "width_of_hyperbolic_range_eV": 0.0, "absorption_of_a_small_sphere_in_water_um2_per_um3": {"400 to 700 nm": 14, "700 to 1350 nm": 5.3}, "mean_interband_ε2_from_800_to_2500_nm": 36}, "ground_state": {"method": "r²SCAN", "program": "dft", "energy_above_hull_meV_per_atom": 4, "magnetic_order": "none"}, "notes_on_the_results": {"notes": ["The free electrons' plasma energy is 2.60 eV (2.9 across c and 1.9 along c). The plasmon is given for light polarised across c, where the crystal conducts best. That polarisation's ε₁ first rises through zero at 0.82 eV, but with an ε₂ of 42 that is too damped to count as a plasmon. The lowest zero that is sharp, or has little loss, is the plasmon at 19.36 eV.", "Up to 8 eV, the mean ε₂ of the transitions between bands has a local peak of 15 at 3.6 eV. For light polarised across c, the ε₂ of the transitions between bands is already over 1 at 0.3 eV, the lowest energy that is looked at, so no onset is given. A clear window, in which it stays under 1 just above the plasmon, is looked for only where the plasmon lies under 5 eV.", "At 633 nm, by axis, ε is −0.26 + 12i across c and 11 + 22i along c. Depending on the polarisation, it reflects 45% across c and 51% along c, a contrast of 5 points by the unrounded values.", "The absorption of a small sphere of it in water has no strong, clear peak between 0.5 and 5 eV, but rises to 51 μm² per μm³ by 5 eV. The sphere's plasmon needs ε₁ near −3.5 and a small ε₂.", "From 3.99 eV to 5.18 eV, ε₁ is negative for one polarisation and positive for another, and that is the widest of several such stretches. But to count as hyperbolic it has to be larger in size than ε₂ in both, and no such range is 0.05 eV wide. Within that stretch it comes nearest at 4.20 eV, where ε is −0.90 + 12i across c and 0.88 + 11i along c."]}, "run_times": {"this_property": ["r²SCAN single point with independent-particle optics (8 atoms, 576 k-points, 139 bands, k·p interpolation between the k-points): 86 s on 4 vCPUs (AMD EPYC)."]}}